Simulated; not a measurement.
{"formula": "Sr5CaBr12", "space_group": "C2/m", "property": "spin–orbit splittings at the band edges", "method": {"name": "r²SCAN with spin–orbit coupling", "program": "dft", "known_error": "In our tests on 11 semiconductors with no atom heavier than tellurium, r²SCAN's split-off energies were typically 5% under the measured ones (in Carrier and Wei, arXiv:cond-mat/0403409), while its gaps are usually too narrow, and its spin splittings have had only one test against measurement (Sakano et al., arXiv:1205.3005)."}, "notes": ["The bands, and so the gap, were made self-consistent with spin–orbit coupling, with no atom moved.", "The crystal has an inversion, which with time reversal keeps every level twofold, so no band's spins are split.", "The remaining notes are on the crystal's structure and ground state.", "The gap of a halide in r²SCAN+rVV10 is typically 25 to 35% too narrow, by our tests."], "structure": {"cell": {"a": 7.813, "b": 13.532, "c": 12.4, "beta": 102.13}, "sites": [["Sr", "2a", 0, 0, 0], ["Sr", "4g", 0, 0.3332, 0], ["Sr", "4h", 0, 0.1667, 0.5], ["Ca", "2d", 0, 0.5, 0.5], ["Br", "4i", 0.2221, 0, 0.6249], ["Br", "4i", 0.3759, 0, 0.1283], ["Br", "8j", 0.2014, 0.3402, 0.6248], ["Br", "8j", 0.1229, 0.1668, 0.8692]], "relaxed_in": "r²SCAN+rVV10", "starting_structure": "a calculated one from the Alexandria database"}, "values": {"r²SCAN_gap_without_the_coupling_eV": 5.04, "r²SCAN_gap_with_the_coupling_eV": 4.96, "valence_top_at": "Γ", "conduction_bottom_at": "Γ", "valence_spin_splitting_meV": 0, "valence_spin_splitting_coefficient_α_eV_Å": 0, "conduction_spin_splitting_meV": 0, "conduction_spin_splitting_coefficient_α_eV_Å": 0}, "ground_state": {"method": "r²SCAN+rVV10", "program": "dft", "energy_above_hull_meV_per_atom": 53, "magnetic_order": "none"}, "notes_on_the_results": {"notes": ["Without the coupling, neither edge is a threefold level that lies clear of the other bands, so no split-off energy is given."]}, "run_times": {"this_property": ["r²SCAN single point (18 atoms, 18 k-points): 13 s on 4 vCPUs (Intel Xeon).", "r²SCAN single point (18 atoms, 63 k-points): 10 s on 16 vCPUs (Intel Xeon).", "r²SCAN single point with band energies (18 atoms, 18 k-points, bands at 62 k-points): 14 s on 16 vCPUs (AMD EPYC).", "r²SCAN single point with band energies (18 atoms, 18 k-points, bands at 5 k-points): 8 s on 4 vCPUs (AMD EPYC).", "r²SCAN+SOC single point with band energies (18 atoms, 18 k-points, with a search for the band edges over many further k-points): 28 s on 16 vCPUs (Intel Xeon).", "Together these used 15 vCPU-minutes."]}}